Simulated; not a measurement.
{"formula": "PbIBr", "space_group": "P3m1", "property": "spin–orbit splittings at the band edges", "method": {"name": "r²SCAN with spin–orbit coupling", "program": "dft", "known_error": "In our tests on 11 semiconductors with no atom heavier than tellurium, r²SCAN's split-off energies were typically 5% under the measured ones (in Carrier and Wei, arXiv:cond-mat/0403409), while its gaps are usually too narrow, and its spin splittings have had only one test against measurement (Sakano et al., arXiv:1205.3005)."}, "notes": ["The bands, and so the gap, were made self-consistent with spin–orbit coupling, with no atom moved.", "Coordinates of k are in the reciprocal axes of the conventional cell.", "The remaining notes are on the crystal's structure and ground state.", "Without spin–orbit coupling, the gap in r²SCAN+rVV10 of a halide of Tl or Pb is typically about 10% too narrow.", "With spin–orbit coupling a gap in r²SCAN+rVV10 is usually too narrow, so it needn't be nearer the real one than the gap without."], "caution": "The crystal's structure or ground state is in some doubt; see the notes after the results.", "values": {"r²SCAN_gap_without_the_coupling_eV": 2.8, "r²SCAN_gap_with_the_coupling_eV": 2.04, "valence_top_at": "near k = (0.02, 0, 0.5)", "conduction_bottom_at": "near k = (0.02, 0, 0.5)", "valence_spin_splitting_meV": 25, "valence_spin_splitting_coefficient_α_eV_Å": 0.38, "conduction_spin_splitting_meV": 38, "conduction_spin_splitting_coefficient_α_eV_Å": 0.65}, "structure": {"cell": {"a": 4.484, "c": 6.651}, "sites": [["Pb", "1a", 0, 0, 0], ["I", "1b", "1/3", "2/3", 0.289], ["Br", "1c", "2/3", "1/3", 0.7565]], "relaxed_in": "r²SCAN+rVV10", "starting_structure": "a calculated one from the Alexandria database"}, "ground_state": {"method": "r²SCAN+rVV10", "program": "dft", "energy_above_hull_meV_per_atom": 23, "magnetic_order": "none"}, "notes_on_the_results": {"notes": ["Without the coupling, the valence edge at A has three levels within 603 meV. With it, the second pair of levels there lies 433 meV lower than the first, and the third 1.20 eV lower. The closest fit to one threefold level has a split-off energy of 885 meV. That doesn't count as a value, since levels so far apart may be unrelated, and fit by chance.", "Without the coupling, the conduction edge isn't a threefold level that lies clear of the other bands, so it gets no split-off energy.", "Spins at the valence edge: the band's two branches lie 25 meV apart. The edge lies 0.034 Å⁻¹ from A, where time reversal makes them meet, and 6.8 meV higher than the band there. Near A they part by 2αk, with a linear coefficient α of 0.38 eV Å across [0 0 1] and next to nothing along it. The spins circle round the point at right angles to k, in Rashba's pattern. Their component along any one axis makes up at most 50% of their squared length, with each direction of k weighted by its splitting squared. Rashba's pattern makes up 100% of the spins' squared length, with the same weights.", "Spins at the conduction edge: the band's two branches lie 38 meV apart. The edge lies 0.029 Å⁻¹ from A, where time reversal makes them meet, and 7.3 meV lower than the band there. Near A they part by 2αk, with a linear coefficient α of 0.65 eV Å across [0 0 1] and next to nothing along it. The spins circle round the point at right angles to k, in Rashba's pattern. Their component along any one axis makes up at most 50% of their squared length, with each direction of k weighted by its splitting squared. Rashba's pattern makes up 100% of the spins' squared length, with the same weights.", "The remaining notes are on the crystal's structure and ground state.", "The crystal lies 23 meV per atom above another structure of this formula, one from the Materials Project in space group Pnma."]}, "run_times": {"this_property": ["r²SCAN single point, 2 runs (3 atoms): 4 s (100 k-points) and 7 s (450 k-points) on 4 vCPUs (Intel Xeon).", "r²SCAN single point with band energies, 2 runs (3 atoms, 100 k-points): 7 s (bands at 74 k-points) and 7 s (bands at 6 k-points) on 4 vCPUs (Intel Xeon).", "r²SCAN+SOC single point with band energies (3 atoms, 100 k-points, with a search for the band edges over many further k-points): 10 s on 16 vCPUs (Intel Xeon).", "Together these used 4.3 vCPU-minutes."]}}